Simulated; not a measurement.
{"formula": "LaZn2Al4", "space_group": "Cmmm", "property": "relaxed structure and formation energy", "method": {"name": "r²SCAN", "program": "dft", "known_error": "On alloys and other crystals with few anions or none in our tests, it missed measured formation enthalpies by 0.05 eV per atom and volumes by 1.5% on average. Its competing phases and elements may have used any of our builds. Put on one zero, their energies agreed within 0.13 meV per atom in nine of ten, but about one magnetic run in fifty ended in another state."}, "notes": ["A learned potential took the relaxation's first steps, and DFT finished it. No distortion of lower symmetry was looked for, except any that an order of spins or orbitals brings, so the crystal may be unstable against one.", "The hull is built from a list of measured and predicted phases of these elements, in the same method. Most of those were relaxed by a learned potential and then loosely by DFT, which in a few left the potential's cell as it was.", "The states at the Fermi level are averaged over about 0.1 eV.", "A label such as Al1 counts that element's sites, in the structure's order.", "The formation energy is relative to double hcp La, hcp Zn and fcc Al.", "Our list of phases has no other structure of this formula, so none was compared."], "values": {"formation_energy_eV_per_atom": -0.302, "energy_above_hull_meV_per_atom": 60, "cohesive_energy_eV_per_atom": 3.34, "band_gap_eV": 0.0, "states_at_fermi_level_per_eV_per_atom": 0.35, "unenhanced_sommerfeld_coefficient_mJ_per_K2_per_mol_of_atoms": 0.82, "density_g_per_cm3": 4.77, "volume_Å3_per_atom": 18.76, "magnetic_order": "none", "dimensions_of_bonding": 3, "is_polar": false, "nearest_neighbours_Å": {"Zn–Zn": 2.48, "Zn–Al": 2.58, "La–Zn": 3.25}, "neighbours": {"La": "8 Zn at 3.25 Å and 8 Al (4 at 3.43 and 4 at 3.47 Å)", "Zn": "1 Zn at 2.48 Å, 4 Al (2 at 2.58 and 2 at 2.59 Å) and 4 La at 3.25 Å", "Al1": "2 Zn at 2.59 Å, 8 Al (2 at 2.80, 2 at 2.81 and 4 at 3.00 Å) and 2 La at 3.47 Å [distorted cuboctahedron]", "Al2": "2 Zn at 2.58 Å, 8 Al (2 at 2.81, 2 at 2.84 and 4 at 3.00 Å) and 2 La at 3.43 Å [1 more Zn at 3.33 Å]"}, "lowest_mixture_of_other_formulas": [{"formula": "LaZn2Al2", "space_group": "I4/mmm", "share_of_atoms": 0.714, "formation_energy_eV_per_atom": -0.507, "structure_is_from": "the Materials Project"}, {"formula": "Al", "share_of_atoms": 0.286}], "energy_above_that_mixture_meV_per_atom": 60}, "structure": {"cell": {"a": 4.266, "b": 14.551, "c": 4.231}, "sites": [["La", "2a", 0, 0, 0], ["Zn", "4j", 0, 0.4146, 0.5], ["Al", "4i", 0, 0.3123, 0], ["Al", "4j", 0, 0.1855, 0.5]], "relaxed_in": "r²SCAN", "before_relaxation": {"source": "a calculated one from the Alexandria database", "space_group": "Cmmm", "cell": {"a": 4.274, "b": 14.719, "c": 4.252}, "sites": [["La", "2a", 0, 0, 0], ["Zn", "4j", 0, 0.4154, 0.5], ["Al", "4i", 0, 0.3127, 0], ["Al", "4j", 0, 0.1848, 0.5]]}}, "notes_on_the_results": {"notes": ["No lower state came from starting with parallel spins."]}, "run_times": {"relaxation_and_ground_state": ["The learned potential PET-MAD, first guess at the structure, which DFT may not use (7 atoms): 26 s on 4 vCPUs (Intel Xeon).", "r²SCAN single point, 5 runs (7 atoms): from 6 s (280 k-points, light settings) to 11 s (672 k-points) on 4 vCPUs (AMD EPYC), summing to 43 s.", "r²SCAN relaxation (7 atoms, 280 k-points, 5 steps): 14 s on 4 vCPUs (AMD EPYC).", "r²SCAN relaxation (7 atoms, 672 k-points, 4 steps): 9 s on 16 vCPUs (AMD EPYC).", "r²SCAN single point with band energies (7 atoms, 336 k-points, bands at 289 k-points): 8 s on 16 vCPUs (AMD EPYC).", "Together these used 10 vCPU-minutes."]}}